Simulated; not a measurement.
{"formula": "HfTi2Ga", "space_group": "P4/mmm", "property": "relaxed structure and formation energy", "method": {"name": "r²SCAN", "program": "dft", "known_error": "On alloys and other crystals with few anions or none in our tests, it missed measured formation enthalpies by 0.05 eV per atom and volumes by 1.5% on average. Its competing phases and elements may have used any of our builds. Put on one zero, their energies agreed within 0.13 meV per atom in nine of ten, but about one magnetic run in fifty ended in another state."}, "notes": ["A learned potential took the relaxation's first steps, and DFT finished it. No distortion of lower symmetry was looked for, except any that an order of spins or orbitals brings, so the crystal may be unstable against one.", "The values with spin–orbit coupling rest on a further run, with no atom moved and the spins started along c. All the others leave it out.", "The hull is built from a list of measured and predicted phases of these elements, in the same method. Most of those were relaxed by a learned potential and then loosely by DFT, which in a few left the potential's cell as it was.", "In our tests the cohesive energies of 22 transition metals missed by 0.4 eV per atom on average, and a compound carries its elements' errors in proportion.", "The states at the Fermi level are averaged over about 0.1 eV.", "The formation energy is relative to hcp Hf, ω-Ti (lower in r²SCAN than its usual form) and α-Ga.", "Our list of phases has no other structure of this formula, so none was compared.", "r²SCAN can give a metal moments that are too large, or that the real one lacks, and can choose the wrong order."], "structure": {"cell": {"a": 4.129, "c": 4.107}, "sites": [["Hf", "1a", 0, 0, 0], ["Ti", "2e", 0, 0.5, 0.5], ["Ga", "1c", 0.5, 0.5, 0]], "relaxed_in": "r²SCAN", "before_relaxation": {"source": "a calculated one from the Alexandria database", "space_group": "P4/mmm", "cell": {"a": 4.116, "c": 4.142}, "sites": [["Hf", "1a", 0, 0, 0], ["Ti", "2e", 0, 0.5, 0.5], ["Ga", "1c", 0.5, 0.5, 0]]}}, "values": {"formation_energy_eV_per_atom": -0.299, "energy_above_hull_meV_per_atom": 74, "cohesive_energy_eV_per_atom": 4.94, "band_gap_eV": 0.0, "states_at_fermi_level_per_eV_per_atom": 0.74, "unenhanced_sommerfeld_coefficient_mJ_per_K2_per_mol_of_atoms": 1.75, "density_g_per_cm3": 8.16, "volume_Å3_per_atom": 17.5, "magnetic_order": "antiferromagnetic", "kind_of_order_is_decided_in_this_method": true, "net_moment_μB_per_formula_unit": 0.0, "formation_energy_with_spin_orbit_eV_per_atom": -0.3, "band_gap_with_spin_orbit_eV": 0.0, "states_at_fermi_level_with_spin_orbit_per_eV_per_atom": 0.76, "dimensions_of_bonding": 3, "is_polar": false, "nearest_neighbours_Å": {"Hf–Ti": 2.91, "Ti–Ga": 2.91}, "neighbours": {"Hf": "8 Ti at 2.91 Å and 4 Ga at 2.92 Å [cuboctahedron]", "Ti": "4 Hf at 2.91 Å, 4 Ga at 2.91 Å and 4 Ti at 2.92 Å [cuboctahedron]", "Ga": "8 Ti at 2.91 Å and 4 Hf at 2.92 Å [cuboctahedron]"}, "lowest_mixture_of_other_formulas": [{"formula": "Hf3Ti2Ga3", "space_group": "P6_3/mcm", "share_of_atoms": 0.667, "formation_energy_eV_per_atom": -0.56, "structure_is_from": "the Materials Project"}, {"formula": "Ti", "share_of_atoms": 0.333}], "energy_above_that_mixture_meV_per_atom": 74}, "run_times": {"relaxation_and_ground_state": ["The learned potential PET-MAD, first guess at the structure, which DFT may not use (4 atoms): 10 s on 4 vCPUs (AMD EPYC).", "r²SCAN single point, 10 runs: from 8 s (4 atoms, 432 k-points, light settings) to 46 s (8 atoms, 216 k-points, spin-polarised, light settings) on 4 vCPUs (Intel Xeon), summing to 3.1 min.", "r²SCAN single point (8 atoms, 1,568 k-points, spin-polarised): 31 s on 16 vCPUs (Intel Xeon).", "r²SCAN relaxation, 2 runs (4 atoms, 588 k-points): 18 s (5 steps) and 22 s (4 steps) on 4 vCPUs (Intel Xeon).", "r²SCAN relaxation, 3 runs: from 7 s (4 atoms, 2,816 k-points, 4 steps) to 19 s (8 atoms, 294 k-points, spin-polarised, 5 steps) on 16 vCPUs (Intel Xeon), summing to 38 s.", "r²SCAN single point with band energies (8 atoms, 1,568 k-points, bands at 160 k-points, spin-polarised): 28 s on 16 vCPUs (Intel Xeon).", "r²SCAN single point with density of states (8 atoms, 128 k-points, 1,024-point k-mesh for the density of states, spin-polarised): 11 s on 16 vCPUs (Intel Xeon).", "r²SCAN+SOC single point with density of states (8 atoms, 128 k-points, 1,024-point k-mesh for the density of states): 34 s on 16 vCPUs (Intel Xeon).", "Together these used 54 vCPU-minutes."]}}